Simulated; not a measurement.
{"formula": "SrZnSnSe4", "space_group": "Ama2", "property": "Raman spectrum", "method": {"name": "harmonic modes at Γ, from force constants by displacements in r²SCAN+rVV10, and Born charges and Raman tensors by perturbation theory in r²SCAN, with Placzek's formula for a powder's areas at 532 nm and 300 K, off resonance", "program": "The DFT code, with our own scripts for the modes, their symmetries and their areas", "known_error": "In our tests on 40 insulators, half of 110 measured Raman lines were met within 1.4%, and nine in ten within 7%; the line of largest area was the one that is measured strongest in 8 of 10 crystals (whose spectra we took from memory), and no efficiency was set against a measured one."}, "notes": ["Strongest means of largest area. Widths aren't calculated, and a narrow line may stand taller.", "Only a few kinds of bond are examined in naming a mode's motion, so it may also stretch others.", "Polar modes are given at their transverse frequencies, with only the Raman area that is scattered within about 15 cm⁻¹ of those. Their longitudinal and oblique waves scatter at other frequencies, and are left out of the lines, the total and the shares.", "Stability away from Γ wasn't calculated.", "The values leave out spin–orbit coupling.", "The remaining notes are on the crystal's structure and ground state.", "The gap in r²SCAN+rVV10 is typically 20 to 30% too narrow, by our tests."], "caution": "Some of these results are doubtful; see the notes after them.", "structure": {"cell": {"a": 10.876, "b": 10.957, "c": 6.569}, "sites": [["Sr", "4a", 0, 0, 0], ["Zn", "4b", 0.25, 0.1503, 0.4306], ["Sn", "4b", 0.25, 0.2791, 0.9977], ["Se", "4b", 0.25, 0.0852, 0.7785], ["Se", "4b", 0.25, 0.4486, 0.7447], ["Se", "8c", 0.075, 0.2516, 0.2522]], "relaxed_in": "r²SCAN+rVV10", "starting_structure": "a calculated one, made by putting other elements into a structure from the Materials Project or the Crystallography Open Database and relaxing it with the learned potential PET-OMat"}, "values": {"lines_allowed_by_symmetry": 39, "strongest_line_cm-1": 196, "strongest_line_percent_of_area": 43, "strongest_line_efficiency_1e-9_per_cm_per_sr": 5100, "total_efficiency_1e-9_per_cm_per_sr": 12000, "lines": [{"frequency_cm-1": 40, "symmetry": "A1", "area_percent_of_strongest": null, "kinetic_energy_and_motion": "Se 56%, Sn 22%, Zn 21%"}, {"frequency_cm-1": 49, "symmetry": "B2", "area_percent_of_strongest": null, "kinetic_energy_and_motion": "Se 57%, Sn 29%"}, {"frequency_cm-1": 52, "symmetry": "A2", "area_percent_of_strongest": "<1", "kinetic_energy_and_motion": "Sr 56%, Se 38%"}, {"frequency_cm-1": 57, "symmetry": "B1", "area_percent_of_strongest": "<1", "kinetic_energy_and_motion": "Sr 54%, Se 44%"}, {"frequency_cm-1": 61, "symmetry": "A2", "area_percent_of_strongest": "<1", "kinetic_energy_and_motion": "Sn 50%, Se 44%"}, {"frequency_cm-1": 65, "symmetry": "A2", "area_percent_of_strongest": "<1", "kinetic_energy_and_motion": "Se 45%, Zn 38%"}, {"frequency_cm-1": 69, "symmetry": "B1", "area_percent_of_strongest": 19, "kinetic_energy_and_motion": "Se 45%, Zn 34%, Sn 20%"}, {"frequency_cm-1": 74, "symmetry": "B2", "area_percent_of_strongest": 4, "kinetic_energy_and_motion": "Sr 38%, Zn 33%, Se 29%"}, {"frequency_cm-1": 76, "symmetry": "A1", "area_percent_of_strongest": "<1", "kinetic_energy_and_motion": "Sr 46%, Sn 27%, Se 19%"}, {"frequency_cm-1": 83, "symmetry": "B1", "area_percent_of_strongest": 7, "kinetic_energy_and_motion": "Sr 40%, Se 38%, Sn 17%"}, {"frequency_cm-1": 91, "symmetry": "B2", "area_percent_of_strongest": 7, "kinetic_energy_and_motion": "Se 33%, Sn 33%, Sr 23%"}, {"frequency_cm-1": 93, "symmetry": "A1", "area_percent_of_strongest": 4, "kinetic_energy_and_motion": "Se 42%, Zn 29%, Sr 21%"}, {"frequency_cm-1": 99, "symmetry": "A2", "area_percent_of_strongest": "<1", "kinetic_energy_and_motion": "Se 98%"}, {"frequency_cm-1": 100, "symmetry": "B1", "area_percent_of_strongest": 2, "kinetic_energy_and_motion": "Se 98%"}, {"frequency_cm-1": 112, "symmetry": "A2", "area_percent_of_strongest": "<1", "kinetic_energy_and_motion": "Se 83%, Sr 16%"}, {"frequency_cm-1": 114, "symmetry": "B2", "area_percent_of_strongest": 4, "kinetic_energy_and_motion": "Se 37%, Sr 37%"}, {"frequency_cm-1": 119, "symmetry": "A1", "area_percent_of_strongest": 5, "kinetic_energy_and_motion": "Se 67%"}, {"frequency_cm-1": 122, "symmetry": "B1", "area_percent_of_strongest": 4, "kinetic_energy_and_motion": "Se 59%, Sr 38%"}, {"frequency_cm-1": 124, "symmetry": "A2", "area_percent_of_strongest": "<1", "kinetic_energy_and_motion": "Se 84%"}, {"frequency_cm-1": 127, "symmetry": "B2", "area_percent_of_strongest": "<1", "kinetic_energy_and_motion": "Se 57%, Sr 38%"}, {"frequency_cm-1": 130, "symmetry": "A1", "area_percent_of_strongest": 2, "kinetic_energy_and_motion": "Se 60%, Sn 21%"}, {"frequency_cm-1": 137, "symmetry": "B2", "area_percent_of_strongest": 2, "kinetic_energy_and_motion": "Se 42%, Sr 37%"}, {"frequency_cm-1": 143, "symmetry": "B1", "area_percent_of_strongest": 2, "kinetic_energy_and_motion": "Sr 50%, Se 47%"}, {"frequency_cm-1": 152, "symmetry": "A1", "area_percent_of_strongest": 9, "kinetic_energy_and_motion": "Se 74%, Zn 26%; stretches Zn–Se"}, {"frequency_cm-1": 153, "symmetry": "B2", "area_percent_of_strongest": 4, "kinetic_energy_and_motion": "Se 61%, Zn 35%; stretches Zn–Se"}, {"frequency_cm-1": 154, "symmetry": "A1", "area_percent_of_strongest": 11, "kinetic_energy_and_motion": "Se 75%, Zn 16%; stretches Zn–Se"}, {"frequency_cm-1": 160, "symmetry": "B2", "area_percent_of_strongest": 1, "kinetic_energy_and_motion": "Se 82%"}, {"frequency_cm-1": 161, "symmetry": "A2", "area_percent_of_strongest": "<1", "kinetic_energy_and_motion": "Se 51%, Zn 41%; stretches Zn–Se"}, {"frequency_cm-1": 162, "symmetry": "B1", "area_percent_of_strongest": 8, "kinetic_energy_and_motion": "Se 55%, Zn 39%; stretches Zn–Se"}, {"frequency_cm-1": 196, "symmetry": "A1", "area_percent_of_strongest": 100, "kinetic_energy_and_motion": "Se 91%; stretches Sn–Se"}, {"frequency_cm-1": 199, "symmetry": "B2", "area_percent_of_strongest": 3, "kinetic_energy_and_motion": "Se 89%; stretches Sn–Se"}, {"frequency_cm-1": 225, "symmetry": "A1", "area_percent_of_strongest": 7, "kinetic_energy_and_motion": "Se 67%, Sn 33%; stretches Sn–Se"}, {"frequency_cm-1": 226, "symmetry": "B2", "area_percent_of_strongest": 7, "kinetic_energy_and_motion": "Se 66%, Sn 32%; stretches Sn–Se"}, {"frequency_cm-1": 230, "symmetry": "B1", "area_percent_of_strongest": 4, "kinetic_energy_and_motion": "Se 61%, Sn 33%; stretches Sn–Se"}, {"frequency_cm-1": 235, "symmetry": "A1", "area_percent_of_strongest": 2, "kinetic_energy_and_motion": "Zn 50%, Se 42%; stretches Zn–Se"}, {"frequency_cm-1": 235, "symmetry": "B2", "area_percent_of_strongest": 1, "kinetic_energy_and_motion": "Zn 50%, Se 41%; stretches Zn–Se"}, {"frequency_cm-1": 243, "symmetry": "A2", "area_percent_of_strongest": "<1", "kinetic_energy_and_motion": "Se 58%, Sn 34%; stretches Sn–Se"}, {"frequency_cm-1": 270, "symmetry": "B2", "area_percent_of_strongest": 6, "kinetic_energy_and_motion": "Se 52%, Sn 39%; stretches Sn–Se"}, {"frequency_cm-1": 270, "symmetry": "A1", "area_percent_of_strongest": 6, "kinetic_energy_and_motion": "Se 54%, Sn 37%; stretches Sn–Se"}], "optical_modes_by_where_symmetry_allows_them": {"Raman": "8A2", "Raman and infrared": "11A1 + 8B1 + 12B2"}, "mean_electronic_permittivity": 6.13}, "ground_state": {"method": "r²SCAN+rVV10", "program": "dft", "energy_above_hull_meV_per_atom": 12, "magnetic_order": "none"}, "notes_on_the_results": {"notes": ["Its lines under 50 cm⁻¹ aren't counted among the strongest, in the shares or in the efficiencies. They lie close to the laser's own line, and their areas go nearly as the inverse square of an unsure frequency. As calculated, and in percent of the strongest line above 50 cm⁻¹, those areas are under 1 at 40 and under 1 at 49 cm⁻¹.", "In the vibration at 196 cm⁻¹, with the largest move of an atom taken as 0.1 Å, the first-order changes of length include −0.06 to +0.11 Å for Zn–Se (2.39 to 2.53 Å long, and changing most at 2.53), −0.11 to −0.07 Å for Sn–Se (2.49 to 2.57 Å long, and changing most at 2.57) and 0.00 to +0.03 Å for Sr–Se (3.21 to 3.32 Å long, and changing most at 3.27).", "For the three strongest lines above 50 cm⁻¹, the sites with at least 15% of the kinetic energy are: Se3 (40%), Se2 (26%) and Se1 (25%) in the A1 line at 196 cm⁻¹; Se3 (43%), Zn (34%) and Sn (20%) in the B1 line at 69 cm⁻¹; Se2 (35%), Se3 (27%) and Zn (16%) in the A1 line at 154 cm⁻¹. An element's sites are numbered in the structure's order.", "With a least direct gap of only 2.21 eV in r²SCAN+rVV10, the Raman strengths are rough, and in our test a gap of 1.2 eV gave ZnO the wrong strongest line. They grow fast as a gap narrows, so any error in the gap shows in them, and a laser of 2.33 eV that is near the real gap, or above it, gives other strengths, by resonance."]}, "run_times": {"this_property": ["r²SCAN+rVV10 finite-difference Γ-point phonons with their ground state (14 atoms, 48 k-points): 2.2 min on 16 vCPUs (AMD EPYC).", "r²SCAN DFPT permittivity and Born charges with their ground state (14 atoms, 48 k-points, further k-points of its own for the field's response): 88 s on 4 vCPUs (AMD EPYC 9R45).", "r²SCAN DFPT Raman tensors and χ⁽²⁾ with their ground state (14 atoms, 48 k-points, further k-points of its own for the field's response): 10 min on 16 vCPUs (Intel Xeon).", "Together these used 3.4 vCPU-hours."]}}